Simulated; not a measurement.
{"formula": "YAlO3", "space_group": "Pnma", "property": "point defect", "of": {"defect": "Al on Y's site"}, "method": {"name": "HSE06 supercell at one k-point, with the atoms relaxed from where r²SCAN left them after a search in PBEsol, and corrected for its size, with r²SCAN's changes of energy in a larger supercell of 200 atoms", "program": "VASP 6.6.1, with our DFT code for the band gap and the permittivities, and pydefect 0.10.1 for the correction", "known_error": "This sort of defect wasn't checked systematically, but donors' levels deeper than 0.1 eV were 0.3 eV from measured ones on average, and anion vacancies' 0.5 eV; it binds localised holes less deeply than our study in r²SCAN, by up to 2 eV in the widest gaps; those tests had no larger supercell and no relaxation in the hybrid."}, "notes": ["Charges from +2 to −2 were calculated, in a supercell of 80 atoms whose images lie 10.4 Å apart. There, at one mean-value k-point, away from Γ, VASP relaxed 37 defect structures with PBEsol, and then, with r²SCAN, the best at each charge that the defect held. A relaxation stops, often at its first step in the second functional, once it is predicted to gain under 4 meV more in the first or 8 meV in the second, and that gain is counted. One that runs out of steps may have up to 50 meV left. The size correction (after Kumagai and Oba) uses a static permittivity of 16.2 to 17.6 by axis.", "An electron that might trap itself beside it wasn't sought. This Al has its usual valence at a charge of 0, so at −2 the last electrons may be trapped on the host's atoms beside it. This Al has no valence electron left to give once the defect's charge is 0, so at +2 the further holes are on the host's atoms. Only the nearest neighbours are listed, so longer bonds may be left out.", "The remaining notes are on the crystal's structure and ground state.", "The gap in r²SCAN is typically 20 to 30% too narrow, by our tests."], "caution": "Some of these results are doubtful; see the notes after them.", "values": {"host_band_gap_eV": 7.43, "stable_charges": [2, 0, -2], "further_charges_may_be_stable": true, "transition_levels": [{"charges": "+2/0", "above_valence_band_eV": 0.85, "below_conduction_band_eV": 6.58}, {"charges": "0/-2", "above_valence_band_eV": 6.11, "below_conduction_band_eV": 1.32}]}, "structure": {"cell": {"a": 5.326, "b": 7.378, "c": 5.18}, "sites": [["Y", "4c", 0.0528, 0.25, 0.4879], ["Al", "4a", 0, 0, 0], ["O", "4c", 0.4783, 0.25, 0.584], ["O", "8d", 0.2066, 0.5443, 0.7063]], "relaxed_in": "r²SCAN", "starting_structure": "a calculated one from the Materials Project"}, "ground_state": {"method": "r²SCAN", "program": "our DFT code", "energy_above_hull_meV_per_atom": 0, "magnetic_order": "none"}, "notes_on_the_results": {"notes": ["VASP then relaxed the perfect cell and six of the defect's structures in HSE06, on the same lattice. The perfect cell's atoms moved by up to 0.02 Å, which gained 0.04 eV, and the defect's structures were given the same moves beforehand. The valence-band top is the perfect cell's highest level, moved by r²SCAN's step from its k-point to the true top. The gap of 7.43 eV is HSE06's by our DFT code on r²SCAN's structure, plus the 0.07 eV by which relaxing widened it at the cell's k-point.", "With r²SCAN, VASP also relaxed the states that are stable or nearly so in a larger supercell, of 200 atoms whose images lie 13.8 Å apart, and corrected them likewise. That changed their energies by −0.20 eV at +2, +0.02 eV at +1, +0.03 eV at 0, −0.01 eV at −1 and −0.02 eV at −2. HSE06 wasn't run in that cell, and its energies at those charges are given the same changes.", "As the Fermi level rises through the gap, the defect's charge goes from +2 to 0, then −2. (+2/0) lies 0.85 eV above the valence-band top and 6.58 eV below the conduction-band bottom. It takes more than one electron at once (negative U), and there the charge +1 lies 0.18 eV higher. (0/−2) lies 6.11 eV above the valence-band top and 1.32 eV below the conduction-band bottom. It takes more than one electron at once, but there the charge −1 lies 0.06 eV higher, so near that a negative U isn't shown.", "Counting from the valence-band top, the study from r²SCAN's energies, in HSE06's gap of 7.36 eV on r²SCAN's structure, has (+2/+1) unsettled at 0.47 eV; (+1/0) at 1.18 eV; (0/−1) at 6.16 eV; (−1/−2) at 6.30 eV. That study's energy at a charge of +1 isn't plain r²SCAN's, whose self-interaction tends to spread a carrier. The trapped hole's energy is taken from its orbital, as calculated in the same structure without that carrier.", "At a charge of 0, it has 4 O at 1.80 to 1.89 Å, where Y had 8 O at 2.25 to 2.59 Å (of which 5 O are now 3.13 to 3.44 Å away), and lies 1.1 Å off the site. At a charge of −2, it has 2 O at 1.97 Å, where Y had 8 O at 2.25 to 2.59 Å (of which 6 O are now 2.78 to 3.06 Å away), and lies 0.5 Å off the site. At a charge of +2, it has 6 O at 1.90 to 2.24 Å, where Y had 8 O at 2.25 to 2.59 Å (of which 2 O are now 2.77 to 3.11 Å away), and lies 0.6 Å off the site, and one O atom has moved 1.3 Å towards the defect's site, and two O have formed a bond of 1.48 Å.", "The defect's own relaxation in HSE06 gained 0.05 eV at +2, 0.07 eV at +1, 0.02 eV at 0, 0.02 eV at −1 and 0.02 eV at −2. With self-interaction taken out, the study in r²SCAN traps a hole 1.18 eV from the valence-band top, at a charge of +1. Methods can differ by half an eV or more on such a carrier, even on one structure.", "The following capture's numbers are only for information, and aren't settled, since one of its two states isn't counted as stable. At a charge of −2 the defect can capture a hole from the valence-band top, which frees 6.06 eV. The atoms then move, by 4.0 amu^½ Å in mass-weighted distance, and give 1.59 eV to phonons, so the emission peaks at 4.46 eV. Of that relaxation, 0.41 eV is the correction for the cell's size, mostly for the ions' polarisation beyond it. The motion and its forces are only those within the cell. By the forces that set off that motion, the phonons' mean energy is 57 meV, and so the Huang–Rhys factor is 28. That makes the band 0.71 eV wide at half its height in the cold, and 0.79 eV at 300 K. The two states' parabolas cross 3.1 eV up, which is the classical barrier to capture without light. Any error in HSE06's gap passes into these energies. This capture is at the level (−1/−2), 6.06 eV above the valence-band top and 1.37 eV below the conduction-band bottom. That isn't among the levels above, since the state at a charge of −1 misses being stable by 0.06 eV where it comes nearest. In that state, with one unpaired electron and 50% of the atoms' spin on one Al, it has 3 O at 1.92 Å, where Y had 8 O at 2.25 to 2.59 Å (of which 5 O are now 2.88 to 3.06 Å away), and lies 0.5 Å off the site.", "In the study in r²SCAN, but for the move of the valence-band top to HSE06's, the last hole at a charge of +2 is bound hardly more deeply, if at all, than one that traps itself in the perfect crystal, which gains 0.49 eV with its self-interaction avoided. So it may belong or pass to the host, and that charge may not be stable. HSE06 often makes so wide a gap too narrow, by a few tenths of an eV or, in the widest, by over 2 eV, so levels may lie further from one edge or both than is given, and one just inside the true gap may be missed."]}, "run_times": {"this_property": ["Our DFT code, r²SCAN single point (20 atoms, 54 k-points): 7 s on 4 vCPUs (Intel Xeon 6975P-C).", "Our DFT code, HSE06 single point with band energies (20 atoms, 24 k-points, bands at 6 k-points): 25 s on 16 vCPUs (Intel Xeon 6975P-C).", "Our DFT code, r²SCAN single point with band energies (20 atoms, 96 k-points, bands at 4 k-points): 18 s on 4 vCPUs (Intel Xeon Platinum 8488C).", "Our DFT code, r²SCAN DFPT Γ-point phonons, permittivity and Born charges with their ground state (20 atoms, 54 k-points, further k-points of its own for the field's response): 4 s on one H100 GPU.", "pydefect, finite-size charge corrections, 63 runs: 2 to 4 s each on 4 vCPUs, summing to 2.6 min.", "Its runs, timed or not, include those on the perfect crystal, and the semilocal search for the defect's structures."]}}